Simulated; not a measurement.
{"material": "amorphous Si₀.₆Al₀.₄O₁.₈ on monolayer MoS₂", "family": "amorphous insulators on monolayer channels", "design": {"channel": "MoS2", "host": "Si", "guest": "Al", "share": 0.4, "nitrogen": 0}, "what": "one periodic stack of amorphous Si₀.₆Al₀.₄O₁.₈ and monolayer MoS₂, with two interfaces", "formula": "Al18Mo12H8O85S24Si27", "method": "A stack is periodic, with one perfect trigonal prismatic sheet of 12 formula units between the two faces of a film of the insulator. The film was melted and quenched alone by the learned potential PET-MAD, with every mass set to 25 u, and four hydrogens on each face, which extra anions balance (two H₂O in an oxide). Restraints kept it within 21 Å, the anions apart, and each hydrogen on an anion near its face. That potential, with D3's dispersion, laid the sheet on the film and set the stack's height. Then r²SCAN+rVV10 relaxed its atoms for up to about eight steps at Γ, and r²SCAN at one other k-point lined up the sheet and the film's middle by the potentials at their atoms. The insulator's edges are medians over 6 cells of the glass alone, which PET-MAD quenched and r²SCAN relaxed. They are from PBE0 with 1/ε∞ of exact exchange, in one snapshot of PET-MAD's zero-point and 300 K vibrations. The sheet is cut from the 2H crystal, as r²SCAN+rVV10 relaxes that. Its edges are the free sheet's in HSE06, each moved as spin–orbit coupling moves r²SCAN's. The code is our DFT code, but for the crystal, the spin–orbit shifts and the glass's ε∞, which are VASP's.", "check_against_measurements": {"summary": "This method failed its check, against 20 barriers for holes by photoemission on MoS₂ and WS₂ of one or more layers. A change of insulator was 1.31 eV off (root mean square), where 0.5 was allowed and predicting no change gives 1.28. The values were 1.0 eV off, and the worst, one each of TiO₂ and ZnO, 2.5 eV. Three changes of channel on silica were 0.95 eV off, against 0.57. Six conduction edges by internal photoemission were from 0.4 eV too low to 1.4 eV too high. These figures are from before hydrogen was tethered to the anions in the melt. The channel's gap, which the barrier for electrons subtracts, is unchecked, as are the density, the permittivity and the bonds.", "properties": {}}, "caveats": ["The barriers rest on the dipoles of the film's faces, which the potential and the assumed amount of hydrogen set, and the standard errors leave that out. The potential feels no long-range field, and nothing keeps a film unpolarised. So a stack's barriers are for the film's middle, between faces whose own can differ by 2 eV. An insulator that is grown on a sheet may meet it quite differently, and its screening of the sheet's gap isn't included.", "A stack has a gap if r²SCAN gives it over 0.3 eV at its one k-point. The others are averaged in, and the mean is unsound if they are the majority.", "By our own rule, a cell is partly crystallised if its cations' strongest Bragg peak is over half a perfect crystal's. Glassy ones have 0.15 to 0.4 of it, and some lie between.", "The hybrid's gaps of these glasses can miss those of real films by about 2 eV either way. Silica's is 9.9 eV against a measured 8.9 (Afanas'ev and Stesmans, 2000).", "The quick quench leaves defects in some films, such as molecules of water, or silicon with under four anions."], "against_photoemission": "This very pair wasn't compared. In the check's SiO₂ on monolayer MoS₂, the insulator's conduction edge over the channel's valence edge is 1.41 eV above one group's measured value. In the check's SiO₂ on multilayer MoS₂, the insulator's conduction edge over the channel's valence edge is 0.97 eV above one group's measured value. This design may miss by another amount.", "this_stack": {"electron_barrier_ev": 2.882, "hole_barrier_ev": 3.736, "r2scan_gap_at_one_k_point_ev": 2.133}, "mean_of_all_stacks": {"electron_barrier_ev": 2.499, "hole_barrier_ev": 4.121, "percent_with_a_gap": 100.0}, "partly_crystallised": false, "strongest_bragg_peak_of_the_cations": 0.187, "closest_pair_across_without_hydrogen": {"atoms": "S–O", "angstrom": 3.03}, "hydrogens_on_no_anion": 0, "oxygens_with_two_or_more_hydrogens": 1, "silicons_with_under_four_anions": 0, "quench_ps": 14.1, "structure_from_learned_potential": {"lattice_angstrom": [[11.0, 0.0, 0.0], [-5.5, 9.526, 0.0], [0.0, 0.0, 27.599]], "sites_fractional": [["Mo", 0.1772, 0.6746, 0.0518], ["S", 0.8429, 0.3402, 0.9964], ["S", 0.8439, 0.3413, 0.1088], ["Mo", 0.343, 0.0074, 0.0517], ["S", 0.0092, 0.6747, 0.9961], ["S", 0.0104, 0.6746, 0.1084], ["Mo", 0.1769, 0.1744, 0.0523], ["S", 0.8435, 0.8402, 0.9969], ["S", 0.8431, 0.8409, 0.1092], ["Mo", 0.3437, 0.5079, 0.052], ["S", 0.0097, 0.1737, 0.9962], ["S", 0.0108, 0.1748, 0.1088], ["Mo", 0.5101, 0.8406, 0.0519], ["S", 0.1769, 0.5072, 0.9957], ["S", 0.1778, 0.5087, 0.1084], ["Mo", 0.5098, 0.3413, 0.0522], ["S", 0.1754, 0.0073, 0.996], ["S", 0.1772, 0.0082, 0.1085], ["Mo", 0.6764, 0.6745, 0.0528], ["S", 0.3433, 0.3409, 0.9959], ["S", 0.3432, 0.3417, 0.1085], ["Mo", 0.8432, 0.007, 0.0527], ["S", 0.5109, 0.6744, 0.9959], ["S", 0.509, 0.6745, 0.1085], ["Mo", 0.6762, 0.174, 0.0527], ["S", 0.3437, 0.8411, 0.9953], ["S", 0.3449, 0.8422, 0.1075], ["Mo", 0.843, 0.5076, 0.0524], ["S", 0.5106, 0.1748, 0.9958], ["S", 0.509, 0.174, 0.1086], ["Mo", 0.0097, 0.841, 0.0527], ["S", 0.6769, 0.5089, 0.9963], ["S", 0.6762, 0.5077, 0.1089], ["Mo", 0.0108, 0.3411, 0.0524], ["S", 0.6768, 0.0086, 0.9967], ["S", 0.6758, 0.0069, 0.1088], ["O", 0.8977, 0.8442, 0.7238], ["Al", 0.3048, 0.4003, 0.7439], ["O", 0.8431, 0.6107, 0.851], ["O", 0.7162, 0.8934, 0.4754], ["Al", 0.7905, 0.4301, 0.3448], ["O", 0.3405, 0.6875, 0.6894], ["Si", 0.3673, 0.2311, 0.6663], ["Si", 0.2082, 0.3391, 0.3454], ["O", 0.3796, 0.9076, 0.3782], ["O", 0.9246, 0.6164, 0.7317], ["O", 0.3622, 0.0545, 0.4842], ["O", 0.6995, 0.4346, 0.3994], ["O", 0.4253, 0.8578, 0.7616], ["O", 0.1311, 0.3728, 0.3891], ["Al", 0.4617, 0.8758, 0.3288], ["Al", 0.7561, 0.8525, 0.3642], ["Al", 0.1828, 0.9579, 0.4831], ["O", 0.4818, 0.1847, 0.8241], ["Si", 0.5946, 0.9439, 0.7709], ["O", 0.6034, 0.6415, 0.8454], ["O", 0.9646, 0.4526, 0.3332], ["O", 0.6555, 0.1277, 0.884], ["O", 0.9543, 0.2168, 0.651], ["O", 0.7756, 0.1477, 0.4427], ["O", 0.2343, 0.7667, 0.2052], ["Al", 0.6308, 0.7485, 0.5125], ["Al", 0.7474, 0.0468, 0.8624], ["O", 0.1743, 0.1776, 0.3493], ["O", 0.5916, 0.0368, 0.302], ["O", 0.1467, 0.0769, 0.4427], ["Al", 0.0617, 0.024, 0.3818], ["O", 0.6287, 0.2678, 0.4772], ["Si", 0.1551, 0.0868, 0.587], ["O", 0.2341, 0.1975, 0.6311], ["Si", 0.8795, 0.0727, 0.6213], ["O", 0.9155, 0.8855, 0.3341], ["Si", 0.2223, 0.5564, 0.6583], ["O", 0.1956, 0.152, 0.5325], ["O", 0.1212, 0.3025, 0.7668], ["Si", 0.1844, 0.7018, 0.2594], ["Al", 0.063, 0.602, 0.4763], ["O", 0.3282, 0.2405, 0.7229], ["O", 0.7212, 0.6373, 0.7736], ["O", 0.9214, 0.373, 0.7324], ["O", 0.2633, 0.5686, 0.6027], ["Si", 0.7126, 0.1931, 0.3088], ["Si", 0.5592, 0.5349, 0.6664], ["O", 0.4216, 0.2296, 0.2708], ["Al", 0.9987, 0.7843, 0.3266], ["O", 0.8786, 0.9956, 0.4027], ["Si", 0.8923, 0.7173, 0.5036], ["O", 0.8599, 0.6204, 0.3482], ["O", 0.9761, 0.1378, 0.4857], ["O", 0.7269, 0.6107, 0.6768], ["O", 0.2482, 0.3536, 0.4743], ["O", 0.7656, 0.3382, 0.8207], ["O", 0.0187, 0.8756, 0.5113], ["Si", 0.595, 0.9712, 0.5686], ["O", 0.1046, 0.0804, 0.8079], ["O", 0.3641, 0.5916, 0.7774], ["O", 0.7419, 0.2506, 0.3649], ["O", 0.0731, 0.5538, 0.6672], ["O", 0.9092, 0.1571, 0.8323], ["O", 0.4131, 0.3944, 0.795], ["O", 0.0829, 0.5276, 0.2508], ["O", 0.499, 0.3756, 0.6487], ["O", 0.6688, 0.3686, 0.8935], ["O", 0.406, 0.1086, 0.6581], ["O", 0.1237, 0.8866, 0.3732], ["Si", 0.6143, 0.2298, 0.8576], ["Si", 0.011, 0.3914, 0.2858], ["O", 0.4881, 0.1762, 0.5642], ["O", 0.0811, 0.7552, 0.2803], ["O", 0.4421, 0.5906, 0.5191], ["Al", 0.4821, 0.6163, 0.3737], ["O", 0.5739, 0.0292, 0.518], ["Si", 0.3167, 0.5244, 0.4758], ["Si", 0.2214, 0.8187, 0.3968], ["Si", 0.8191, 0.4603, 0.8652], ["O", 0.1994, 0.4165, 0.6901], ["Si", 0.0201, 0.5475, 0.7224], ["O", 0.7964, 0.9454, 0.6595], ["Al", 0.4323, 0.6356, 0.582], ["O", 0.6223, 0.9218, 0.8255], ["O", 0.6709, 0.1052, 0.754], ["O", 0.1275, 0.3481, 0.2963], ["O", 0.3739, 0.461, 0.3428], ["Si", 0.0147, 0.1532, 0.7937], ["Si", 0.831, 0.0452, 0.4548], ["O", 0.8576, 0.2458, 0.2769], ["O", 0.7967, 0.9606, 0.9049], ["O", 0.6165, 0.3317, 0.7409], ["O", 0.962, 0.4813, 0.889], ["Si", 0.8182, 0.9336, 0.7158], ["Si", 0.1407, 0.1888, 0.4829], ["Si", 0.5149, 0.1386, 0.5082], ["O", 0.1717, 0.7998, 0.4546], ["Si", 0.762, 0.691, 0.832], ["O", 0.9902, 0.0361, 0.5942], ["Al", 0.462, 0.275, 0.7731], ["O", 0.5307, 0.6153, 0.6247], ["O", 0.757, 0.0644, 0.586], ["Si", 0.3964, 0.0523, 0.6031], ["Si", 0.77, 0.603, 0.3999], ["Si", 0.3245, 0.6954, 0.748], ["O", 0.3265, 0.7559, 0.2908], ["O", 0.1594, 0.6576, 0.3829], ["O", 0.6654, 0.8629, 0.7407], ["O", 0.2272, 0.9848, 0.5886], ["O", 0.5719, 0.8005, 0.349], ["O", 0.1551, 0.6286, 0.7577], ["O", 0.1958, 0.5629, 0.4854], ["O", 0.4663, 0.9514, 0.6042], ["O", 0.6815, 0.3288, 0.292], ["Al", 0.0594, 0.4786, 0.3889], ["Si", 0.8185, 0.6742, 0.7243], ["Al", 0.7371, 0.2841, 0.7562], ["O", 0.9258, 0.092, 0.7392], ["O", 0.9485, 0.6112, 0.5167], ["O", 0.5654, 0.8103, 0.562], ["Al", 0.7554, 0.2927, 0.4344], ["O", 0.6684, 0.6662, 0.3847], ["O", 0.875, 0.8541, 0.8391], ["Al", 0.5214, 0.5786, 0.7876], ["O", 0.7428, 0.6855, 0.5244], ["O", 0.4856, 0.5311, 0.7181], ["O", 0.4125, 0.6059, 0.4298], ["O", 0.9394, 0.4532, 0.4357], ["O", 0.868, 0.6975, 0.4423], ["Al", 0.0186, 0.2801, 0.7083], ["H", 0.3497, 0.2118, 0.2946], ["H", 0.3877, 0.1442, 0.2525], ["H", 0.5793, 0.299, 0.2854], ["H", 0.1582, 0.7409, 0.1828], ["H", 0.8499, 0.8979, 0.8675], ["H", 0.7192, 0.8794, 0.9195], ["H", 0.0496, 0.9886, 0.8229], ["H", 0.9753, 0.4012, 0.8877]]}, "structure_after_r2scan": {"lattice_angstrom": [[11.0, 0.0, 0.0], [-5.5, 9.526, 0.0], [0.0, 0.0, 27.599]], "sites_fractional": [["Mo", 0.2201, 0.7142, 0.0534], ["S", 0.8848, 0.3794, 0.9975], ["S", 0.8866, 0.3812, 0.1106], ["Mo", 0.3862, 0.0475, 0.0536], ["S", 0.0526, 0.7142, 0.9971], ["S", 0.0525, 0.7137, 0.1097], ["Mo", 0.2194, 0.2143, 0.0536], ["S", 0.8872, 0.8811, 0.9976], ["S", 0.8862, 0.8808, 0.1106], ["Mo", 0.3861, 0.5474, 0.0533], ["S", 0.052, 0.2136, 0.997], ["S", 0.0533, 0.2146, 0.1104], ["Mo", 0.5532, 0.8813, 0.0536], ["S", 0.2191, 0.5471, 0.9968], ["S", 0.22, 0.5476, 0.11], ["Mo", 0.5526, 0.3808, 0.0535], ["S", 0.2193, 0.0474, 0.9971], ["S", 0.2199, 0.048, 0.1103], ["Mo", 0.72, 0.7143, 0.0538], ["S", 0.386, 0.3805, 0.9968], ["S", 0.386, 0.3812, 0.11], ["Mo", 0.8861, 0.0476, 0.054], ["S", 0.5539, 0.7149, 0.9969], ["S", 0.5525, 0.7139, 0.1101], ["Mo", 0.7189, 0.2142, 0.0544], ["S", 0.3867, 0.8813, 0.9968], ["S", 0.3871, 0.8814, 0.1098], ["Mo", 0.8856, 0.5469, 0.0536], ["S", 0.5527, 0.2138, 0.9973], ["S", 0.5518, 0.2142, 0.1106], ["Mo", 0.0531, 0.8812, 0.0539], ["S", 0.7196, 0.5478, 0.997], ["S", 0.7192, 0.5471, 0.1102], ["Mo", 0.0528, 0.3808, 0.0537], ["S", 0.7199, 0.0493, 0.998], ["S", 0.7191, 0.0471, 0.1108], ["O", 0.8856, 0.8346, 0.7222], ["Al", 0.2931, 0.3902, 0.7427], ["O", 0.8345, 0.6055, 0.8475], ["O", 0.7056, 0.8811, 0.4748], ["Al", 0.7812, 0.4185, 0.3442], ["O", 0.3293, 0.6781, 0.6881], ["Si", 0.3567, 0.22, 0.6657], ["Si", 0.1966, 0.3279, 0.3446], ["O", 0.37, 0.8955, 0.3784], ["O", 0.9117, 0.6062, 0.7305], ["O", 0.3498, 0.0445, 0.4837], ["O", 0.6893, 0.4229, 0.3987], ["O", 0.4132, 0.8488, 0.7604], ["O", 0.1193, 0.3609, 0.3883], ["Al", 0.4523, 0.8647, 0.3286], ["Al", 0.7456, 0.8406, 0.3639], ["Al", 0.1706, 0.9468, 0.4825], ["O", 0.4746, 0.1814, 0.8243], ["Si", 0.5826, 0.9354, 0.7703], ["O", 0.5913, 0.6316, 0.844], ["O", 0.9561, 0.4434, 0.3321], ["O", 0.6474, 0.1226, 0.8834], ["O", 0.943, 0.2064, 0.6499], ["O", 0.7629, 0.1347, 0.4422], ["O", 0.2358, 0.7602, 0.2062], ["Al", 0.6187, 0.7361, 0.5116], ["Al", 0.7357, 0.0383, 0.8621], ["O", 0.1649, 0.1668, 0.3493], ["O", 0.584, 0.0239, 0.3022], ["O", 0.1346, 0.0652, 0.4422], ["Al", 0.05, 0.0114, 0.3813], ["O", 0.6176, 0.256, 0.4764], ["Si", 0.1435, 0.0754, 0.5867], ["O", 0.2237, 0.1868, 0.6304], ["Si", 0.8676, 0.062, 0.6205], ["O", 0.9056, 0.8736, 0.3341], ["Si", 0.2102, 0.547, 0.6573], ["O", 0.1834, 0.1412, 0.5321], ["O", 0.1098, 0.2921, 0.7655], ["Si", 0.1777, 0.691, 0.259], ["Al", 0.0523, 0.5912, 0.4749], ["O", 0.3175, 0.2302, 0.7221], ["O", 0.7077, 0.6286, 0.7717], ["O", 0.9105, 0.3639, 0.7309], ["O", 0.2511, 0.5593, 0.6015], ["Si", 0.7015, 0.1817, 0.3082], ["Si", 0.5468, 0.5233, 0.6652], ["O", 0.3969, 0.1867, 0.294], ["Al", 0.9898, 0.773, 0.3258], ["O", 0.8681, 0.9844, 0.4023], ["Si", 0.8809, 0.7056, 0.5024], ["O", 0.8503, 0.6089, 0.3476], ["O", 0.9647, 0.1269, 0.4852], ["O", 0.7148, 0.6014, 0.6752], ["O", 0.2376, 0.342, 0.4736], ["O", 0.7587, 0.332, 0.8193], ["O", 0.0066, 0.8641, 0.5106], ["Si", 0.5833, 0.9596, 0.5676], ["O", 0.0938, 0.0714, 0.8067], ["O", 0.3523, 0.5822, 0.7758], ["O", 0.7355, 0.2398, 0.3644], ["O", 0.0619, 0.5464, 0.6657], ["O", 0.8967, 0.146, 0.8311], ["O", 0.401, 0.3851, 0.7938], ["O", 0.075, 0.5173, 0.2498], ["O", 0.4887, 0.3637, 0.6477], ["O", 0.666, 0.367, 0.8922], ["O", 0.3947, 0.097, 0.6573], ["O", 0.1138, 0.8755, 0.3728], ["Si", 0.6086, 0.2264, 0.8573], ["Si", 0.0005, 0.3811, 0.2845], ["O", 0.4767, 0.1645, 0.5636], ["O", 0.0738, 0.744, 0.2801], ["O", 0.4303, 0.5794, 0.5181], ["Al", 0.4718, 0.6048, 0.3725], ["O", 0.5603, 0.0164, 0.5171], ["Si", 0.3058, 0.5128, 0.4746], ["Si", 0.2115, 0.8081, 0.3967], ["Si", 0.8144, 0.4575, 0.8629], ["O", 0.1868, 0.407, 0.6889], ["Si", 0.0081, 0.5383, 0.721], ["O", 0.7825, 0.9355, 0.6588], ["Al", 0.4196, 0.6246, 0.5808], ["O", 0.6093, 0.9144, 0.825], ["O", 0.6594, 0.0965, 0.7529], ["O", 0.1141, 0.3338, 0.2955], ["O", 0.3619, 0.4497, 0.3417], ["Si", 0.0029, 0.1435, 0.7927], ["Si", 0.8198, 0.0334, 0.4543], ["O", 0.8457, 0.2384, 0.2754], ["O", 0.783, 0.9496, 0.9041], ["O", 0.6063, 0.3237, 0.7403], ["O", 0.9609, 0.4862, 0.8854], ["Si", 0.8057, 0.924, 0.7151], ["Si", 0.1293, 0.1775, 0.4823], ["Si", 0.5029, 0.1272, 0.5074], ["O", 0.1613, 0.7897, 0.4545], ["Si", 0.7501, 0.6835, 0.8301], ["O", 0.9785, 0.0245, 0.5939], ["Al", 0.4523, 0.267, 0.7726], ["O", 0.5173, 0.6015, 0.6228], ["O", 0.7458, 0.0537, 0.5845], ["Si", 0.3847, 0.0406, 0.6024], ["Si", 0.7598, 0.5912, 0.3989], ["Si", 0.3129, 0.6863, 0.7467], ["O", 0.3158, 0.7399, 0.2923], ["O", 0.147, 0.6459, 0.3837], ["O", 0.6533, 0.8537, 0.7404], ["O", 0.2154, 0.9732, 0.5878], ["O", 0.5624, 0.789, 0.3488], ["O", 0.1433, 0.6196, 0.7561], ["O", 0.1848, 0.5514, 0.4838], ["O", 0.4548, 0.94, 0.6034], ["O", 0.6649, 0.3145, 0.2929], ["Al", 0.0482, 0.4669, 0.3881], ["Si", 0.806, 0.6646, 0.7228], ["Al", 0.7267, 0.2754, 0.7553], ["O", 0.9139, 0.0822, 0.7382], ["O", 0.9379, 0.6001, 0.5152], ["O", 0.5536, 0.799, 0.5608], ["Al", 0.7446, 0.2807, 0.4338], ["O", 0.6575, 0.6534, 0.3834], ["O", 0.8601, 0.8475, 0.8371], ["Al", 0.5087, 0.5687, 0.7866], ["O", 0.7301, 0.672, 0.5226], ["O", 0.4722, 0.5195, 0.7164], ["O", 0.4025, 0.5932, 0.4287], ["O", 0.9276, 0.4409, 0.4347], ["O", 0.8585, 0.6874, 0.4409], ["Al", 0.0065, 0.2703, 0.7073], ["H", 0.3258, 0.1832, 0.3162], ["H", 0.349, 0.1443, 0.2643], ["H", 0.5595, 0.2792, 0.2935], ["H", 0.1654, 0.7404, 0.1818], ["H", 0.835, 0.8888, 0.8665], ["H", 0.7054, 0.8706, 0.9198], ["H", 0.0386, 0.98, 0.822], ["H", 0.976, 0.4079, 0.8897]]}, "definitions": "The barrier for holes is the channel's valence edge less the insulator's, and that for electrons is the insulator's conduction edge less the channel's. By our own rule, the glass's valence edge passes over one filled level for every 20 anions, which in oxides usually puts it 0.2 to 0.7 eV under the highest, and with nitrogen can put it further. Its conduction edge passes over up to as many empty levels that are spread over fewer than ten atoms.", "run_times": ["r²SCAN and HSE06 on the channel in our DFT code, 2 runs (3 to 12 atoms): 8 to 30 s each on 16 vCPUs (AMD EPYC, Intel Xeon).", "melt, quench and vibrations of the glass with PET-MAD, 6 runs (112 atoms): 2,626 to 3,510 s each on 4 vCPUs (AMD EPYC).", "r²SCAN relaxation of the glass in our DFT code, 6 runs (112 atoms): 91 to 248 s each on 16 vCPUs (AMD EPYC, Intel Xeon).", "levels of the glass in our DFT code, once with HSE06 and twice with dielectric-dependent PBE0, 6 runs (112 atoms): 170 to 353 s each on 16 vCPUs (AMD EPYC, Intel Xeon).", "melt and quench of the film with PET-MAD, 16 runs (138 atoms): 815 to 1,371 s each on 4 vCPUs (Intel Xeon).", "relaxation of the sheet on the film with PET-MAD and D3, 16 runs (174 atoms): 247 to 867 s each on 4 vCPUs (AMD EPYC, Intel Xeon).", "r²SCAN+rVV10 relaxation of the stack in our DFT code, 16 runs (174 atoms): 50 to 108 s each on 16 vCPUs (AMD EPYC, Intel Xeon)."]}